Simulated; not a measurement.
{"formula": "C6H8N2OS", "space_group": "P2_1/c", "property": "relaxed structure and formation energy", "method": {"name": "r²SCAN+rVV10", "program": "dft", "known_error": "On molecular and organic crystals with hydrogen in our tests, none with a Hubbard U, it put 14 formation energies 0.1 eV per atom below their measured enthalpies, and made volumes 5% too small, on average. Its competing phases and elements may have used any of our builds. Put on one zero, their energies agreed within 0.13 meV per atom in nine of ten, but about one magnetic run in fifty ended in another state."}, "notes": ["The hull is built from a list of measured and predicted phases of these elements, in the same method. Most of those were relaxed by a learned potential and then loosely by DFT, which in a few left the potential's cell as it was.", "The formation energy leaves out zero-point energy, which matters with so much hydrogen, and in our tests those of compounds rich in N–H bonds lay 0.06 to 0.19 eV per atom below their measured enthalpies.", "The cohesive energy is relative to free atoms, and not to free molecules.", "An organic compound can lie far above the hull and still keep, since its bonds change only over high barriers.", "The groups are judged by their atoms' distances, and leave out bonds to metals.", "A label such as C1 counts that element's sites, in the structure's order.", "The formation energy is relative to graphite, H₂ molecules, O₂ molecules, N₂ molecules and orthorhombic S₈.", "Our list of phases has no other structure of this formula, so none was compared.", "In a crystal of molecules, the gap in r²SCAN+rVV10 was typically 35 to 45% narrower than by G₀W₀ in our tests."], "values": {"formation_energy_eV_per_atom": -0.16, "energy_above_hull_meV_per_atom": 204, "cohesive_energy_eV_per_atom": 4.63, "band_gap_eV": 3.51, "gap_is_direct": true, "least_direct_gap_eV": 3.51, "density_g_per_cm3": 1.45, "volume_Å3_per_atom": 9.93, "magnetic_order": "none", "covalent_groups_of_non_metals_per_formula_unit": {"C6H8N2OS": 1}, "dimensions_of_bonding": 0, "is_polar": false, "nearest_neighbours_Å": {"H–N": 1.02, "C–H": 1.08, "C–O": 1.21, "C–N": 1.34, "C–S": 1.67}, "neighbours": {"C1": "2 H at 1.08 and 1.09 Å (116° apart) and 1 C at 1.33 Å", "C2": "1 H at 1.09 Å and 2 C at 1.33 and 1.49 Å (C–C–C 126°)", "C3": "1 O at 1.21 Å, 1 N at 1.39 Å and 1 C at 1.51 Å", "C4 and C5": "2 H at 1.09 to 1.10 Å (107 to 108° apart), 1 N at 1.45 Å and 1 C at 1.49 to 1.51 Å (N–C–C 102 to 115°)", "C6": "2 N at 1.34 and 1.38 Å (108° apart) and 1 S at 1.67 Å", "H1, H2, H3, H4, H5, H6 and H8": "1 C at 1.08 to 1.10 Å", "H7": "1 N at 1.02 Å, facing 1 S at 2.35 Å (N–H···S 170°)", "O": "1 C at 1.21 Å", "N1": "3 C (1 at 1.38, 1 at 1.39 and 1 at 1.45 Å)", "N2": "1 H at 1.02 Å and 2 C at 1.34 and 1.45 Å (C–N–C 112°)", "S": "1 C at 1.67 Å"}, "lowest_mixture_of_other_formulas": [{"formula": "(NH4)2S", "space_group": "Fm-3m", "share_of_atoms": 0.458, "formation_energy_eV_per_atom": -0.377, "structure_is_from": "OQMD"}, {"formula": "C", "share_of_atoms": 0.333}, {"formula": "(NH4)2SO4", "space_group": "Pna2_1", "share_of_atoms": 0.208, "formation_energy_eV_per_atom": -0.92, "structure_is_from": "the Materials Project"}], "energy_above_that_mixture_meV_per_atom": 204}, "measured": ["Measured at 150 K: a = 9.338 Å, b = 6.393 Å, c = 13.162 Å and β = 108.75° (Jha et al., CrystEngComm, 2010; COD 7212311). The relaxed volume is 3.9% smaller. In the measured cell, the relaxed fractional coordinates put every atom but H within 0.10 Å of its measured place, and every H within 0.28 Å. A measured place of H is often rough, above all where it was found with X-rays, which hardly see H and put it too near the atom that it is bonded to.", "Measured: volume 10.33 Å³/atom (150 K, diffraction).", "Measured: volume 9.50 Å³/atom (173 K, diffraction)."], "structure": {"cell": {"a": 9.217, "b": 6.3, "c": 13.041, "beta": 109.26}, "sites": [["C", "4e", 0.0704, 0.0186, 0.1906], ["C", "4e", 0.1849, 0.1565, 0.225], ["C", "4e", 0.2048, 0.0234, 0.4776], ["C", "4e", 0.2282, 0.6752, 0.0455], ["C", "4e", 0.3044, 0.1604, 0.335], ["C", "4e", 0.3627, 0.699, 0.9243], ["H", "4e", -0.0111, 0.027, 0.109], ["H", "4e", 0.0534, 0.6094, 0.7412], ["H", "4e", 0.118, 0.7502, 0.0368], ["H", "4e", 0.1974, 0.2807, 0.1708], ["H", "4e", 0.2849, 0.6385, 0.1317], ["H", "4e", 0.3006, 0.1877, 0.8747], ["H", "4e", 0.3782, 0.5611, 0.5361], ["H", "4e", 0.4189, 0.1456, 0.3278], ["O", "4e", 0.1297, 0.1795, 0.4807], ["N", "4e", 0.2886, 0.5045, 0.9079], ["N", "4e", 0.325, 0.6986, 0.5016], ["S", "4e", 0.4788, 0.7166, 0.3579]], "relaxed_in": "r²SCAN+rVV10", "before_relaxation": {"source": "a measured one from the Crystallography Open Database", "space_group": "P2_1/c", "cell": {"a": 9.338, "b": 6.393, "c": 13.162, "beta": 108.75}, "sites": [["C", "4e", 0.0718, 0.012, 0.1966], ["C", "4e", 0.1859, 0.1412, 0.2256], ["C", "4e", 0.2079, 0.0241, 0.4775], ["C", "4e", 0.229, 0.6703, 0.0456], ["C", "4e", 0.3058, 0.1506, 0.3329], ["C", "4e", 0.3622, 0.6999, 0.9254], ["H", "4e", 0.0015, 0.0189, 0.1261], ["H", "4e", 0.0591, 0.589, 0.7459], ["H", "4e", 0.1312, 0.7405, 0.0367], ["H", "4e", 0.1936, 0.2392, 0.1733], ["H", "4e", 0.2789, 0.6379, 0.1225], ["H", "4e", 0.3032, 0.2096, 0.8645], ["H", "4e", 0.3564, 0.576, 0.5259], ["H", "4e", 0.4058, 0.1343, 0.3228], ["O", "4e", 0.135, 0.1789, 0.4802], ["N", "4e", 0.2905, 0.5077, 0.9081], ["N", "4e", 0.3256, 0.7027, 0.503], ["S", "4e", 0.4757, 0.7116, 0.3594]]}}, "notes_on_the_results": {"notes": ["DFT reaches this structure both by itself and after a learned potential has taken the relaxation's first steps. No distortion of lower symmetry was looked for, except any that an order of spins or orbitals brings, so the crystal may be unstable against one.", "The strongest bonds, judged by their lengths, form separate C₆H₈ON₂S groups, and the shortest contact between those is H–O at 2.26 Å. Between atoms other than H it is C–O at 3.20 Å.", "No moments survive from a start with parallel spins.", "The band gap is direct, at Γ. The valence bands are as high at the zone-boundary point k = (0.5, 0, 0), to within 0.01 eV. Here k is in the reciprocal axes of the conventional cell."]}, "run_times": {"relaxation_and_ground_state": ["The learned potential PET-MAD, first guess at the structure, which DFT may not use (72 atoms): 49 s on 4 vCPUs (AMD EPYC).", "r²SCAN+rVV10 single point, 2 runs (72 atoms, 12 k-points, spin-polarised): 11 s each on 16 vCPUs (AMD EPYC).", "r²SCAN+rVV10 relaxation, 3 runs (72 atoms): from 13 s (60 k-points, 2 steps) to 32 s (12 k-points, 16 steps) on 16 vCPUs (AMD EPYC), summing to 67 s.", "r²SCAN+rVV10 single point with band energies, 2 runs (72 atoms, 12 k-points): 10 s (bands at 23 k-points) and 20 s (bands at 44 k-points) on 16 vCPUs (AMD EPYC).", "Together these used 35 vCPU-minutes."]}}